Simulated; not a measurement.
{"formula": "LiCoCrO4", "space_group": "C2/c", "property": "effective masses", "method": {"name": "r²SCAN+U without spin–orbit coupling or phonons, as the bare bands' conductivity masses, averaged over each edge's carriers at 300 K", "program": "The DFT code and BoltzTraP2 26.3.1"}, "notes": ["A carrier's mass is the harmonic mean over directions.", "The distance to the next band is the least at one k-point, among the states within 0.1 eV of the edge.", "The moments are held in their order, which a real crystal may have lost at 300 K. Another order, even of nearly the same energy, can halve or double a heavy mass.", "Values are capped at 50 mₑ. A heavier mass is only rough, and the interpolation's noise can make it far too light.", "These masses can depend strongly on the U, and with the same U two codes differed by a quarter in one of our tests. Real carriers in such a crystal may hop as small polarons, which are left out.", "The remaining notes are on the crystal's structure and ground state.", "In our tests on oxides, the gap in r²SCAN with a U missed measured ones by 0.5 eV on average, and was about as often too wide as too narrow.", "r²SCAN+U can choose the wrong magnetic order, or give one to a crystal that really has none."], "caution": "Some of these results are doubtful; see the notes after them.", "values": {"electron_mass_mₑ": 3.4, "electron_masses_by_direction_mₑ": {"along a": 2.4, "along b": 2.5, "normal to the ab plane": 16}, "electron_density_of_states_mass_mₑ": 4.6, "effective_density_of_conduction_states_at_300_K_per_cm3": 2.4e+20, "distance_to_the_next_conduction_band_of_its_spin_eV": 0.0, "hole_mass_mₑ": 5.8, "hole_masses_by_direction_mₑ": {"along a": 3.9, "along b": 4.1, "normal to the ab plane": "over 50"}, "hole_density_of_states_mass_mₑ": 6.2, "effective_density_of_valence_states_at_300_K_per_cm3": 3.9e+20, "distance_to_the_next_valence_band_of_its_spin_eV": 0.0}, "structure": {"cell": {"a": 8.092, "b": 8.082, "c": 5.719, "beta": 134.03}, "sites": [["Li", "4e", 0, 0.3668, 0.25], ["Co", "4a", 0, 0, 0], ["Cr", "4c", 0.25, 0.25, 0], ["O", "8f", 0.0041, 0.2305, 0.5244], ["O", "8f", 0.2166, 0.0068, 0.9691]], "relaxed_in": "r²SCAN+U (U = 2.3 eV on Co and 1 eV on Cr)", "starting_structure": "a calculated one from the Materials Project"}, "ground_state": {"method": "r²SCAN+U", "program": "dft", "energy_above_hull_meV_per_atom": 95, "magnetic_order": "antiferromagnetic", "kind_of_order_is_decided_in_this_method": false}, "notes_on_the_results": {"notes": ["Holes: 3.87 mₑ along a, 4.06 along b and 65 normal to the ab plane, with a harmonic mean of 5.77. Their density-of-states mass, with all bands and valleys, is 6.21 mₑ. At the edge's own wavevector, the next band of its spin lies 0.04 eV lower. Among the states within 0.1 eV of the edge, that vertical distance falls to zero.", "The gap of these bands, 0.90 eV, is well under HSE06's, 1.85, but HSE06 can overstate the gaps of such compounds, so either may be the nearer.", "The magnetic cell is twice as large as the crystal's primitive cell. That folds the bands, so the next band can be the same one, brought from another wavevector.", "The remaining notes are on the crystal's structure and ground state.", "The crystal's structure is within 0.1 Å of space group Imma.", "The crystal's relaxation began in space group P-1 with 14 atoms in the primitive cell, and ended within 0.03 Å of the higher symmetry of space group C2/c.", "Another structure of this formula, one from the Materials Project in space group C2/c, which starts out like the crystal and relaxes to a lower minimum that is 2% smaller in volume, lies 19 meV per atom below the crystal.", "In its magnetic order, a distortion shifts atoms by up to 0.01 Å, which is averaged out in the structure that is given."], "on_the_method": {"known_error": "We have no test on magnets or on bands as narrow as its electrons' and holes', whose masses depend strongly on the functional and the U, and whose real carriers often hop as small polarons."}}, "run_times": {"this_property": ["r²SCAN+U single point with band energies, 5 runs (28 atoms, 150 k-points, spin-polarised): from 2.4 min (bands at 98 k-points) to 5.7 min (bands at 320 k-points) on 16 vCPUs (Intel Xeon), summing to 20 min.", "BoltzTraP2, band interpolation and Boltzmann transport (28 atoms, 22 bands, 629 irreducible k-points): 14 s on 4 vCPUs (AMD EPYC).", "Together these used 5.5 vCPU-hours."]}}